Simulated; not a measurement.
{"formula": "DyAgSe2", "space_group": "P2_12_12_1", "property": "relaxed structure and formation energy", "method": {"name": "r²SCAN", "program": "our DFT code", "known_error": "On compounds of trivalent lanthanides with 4f in the core in our tests, it missed measured volumes by 1.5% and five formation enthalpies by 0.1 eV per atom on average. Its competing phases and elements may have used one too. Put on one zero, their energies agreed within 0.13 meV per atom in nine of ten, but about one magnetic run in fifty ended in another state."}, "notes": ["A learned potential took the relaxation's first steps, and DFT finished it. No distortion of lower symmetry was looked for, except any that an order of spins or orbitals brings, so the crystal may be unstable against one.", "The hull is built from a list of measured and predicted phases of these elements, in the same method. Most of those were relaxed by a learned potential and then loosely by DFT, which in a few left the potential's cell as it was.", "A label such as Se1 counts that element's sites, in the structure's order.", "A real form can lie above another if it is made at high pressure or temperature. DFT can also misrank two forms, as r²SCAN puts rutile above anatase, and hcp Co above bcc.", "Dy is calculated as trivalent, with its 4f electrons held in the core, so their moment and levels are left out. Its PAW file is pslibrary's, regenerated with an added f projector that was set by agreement with VASP.", "Holding 4f in the core leaves false steps in formation energy from one lanthanide to the next. The energy above the hull mostly cancels these steps. A frozen 4f shell overstates the lanthanides' contraction. In our r²SCAN tests against measured cells, insulators' volumes were typically 2% too large with Pr or Nd and 1 to 2% too small with Dy to Tm, against 0.5% too large with Y, La or Lu.", "r²SCAN puts Cu's and Ag's filled d levels too high, so such a compound's gap is typically 0.6 to 1.1 eV too narrow, and can close."], "structure": {"cell": {"a": 4.233, "b": 6.807, "c": 13.758}, "sites": [["Ag", "4a", 0.0056, 0.2061, 0.3739], ["Dy", "4a", 0.2268, 0.7058, 0.3724], ["Se", "4a", 0.2276, 0.5893, 0.7261], ["Se", "4a", 0.2328, 0.9906, 0.526]], "relaxed_in": "r²SCAN", "before_relaxation": {"source": "a calculated one from the Materials Project", "space_group": "P2_12_12_1", "cell": {"a": 4.235, "b": 6.797, "c": 13.762}, "sites": [["Ag", "4a", 0.003, 0.2057, 0.3738], ["Dy", "4a", 0.2273, 0.7066, 0.3726], ["Se", "4a", 0.2287, 0.5894, 0.7261], ["Se", "4a", 0.2329, 0.9913, 0.5262]]}}, "values": {"formation_energy_eV_per_atom": -1.427, "energy_above_hull_meV_per_atom": 10, "band_gap_eV": 1.57, "gap_is_direct": true, "least_direct_gap_eV": 1.57, "density_g_per_cm3": 7.18, "volume_Å3_per_atom": 24.78, "magnetic_order_without_4f_moments": "none", "dimensions_of_bonding": 3, "is_polar": false, "nearest_neighbours_Å": {"Ag–Se": 2.71, "Dy–Se": 2.85}, "neighbours": {"Ag": "4 Se (2 at 2.71, 1 at 2.73 and 1 at 2.74 Å) [AgSe₄, with angles of 98, 100, 129 and 135°]", "Dy": "6 Se at 2.85 to 2.89 Å [DySe₆ octahedron, angles 85 to 95°]", "Se1": "2 Ag at 2.71 Å and 3 Dy (1 at 2.85, 1 at 2.87 and 1 at 2.88 Å)", "Se2": "2 Ag at 2.73 and 2.74 Å and 3 Dy (1 at 2.85, 1 at 2.87 and 1 at 2.89 Å)"}, "shortest_distances_of_other_pairs_Å": {"Ag–Dy": 3.53}, "lowest_mixture_of_other_formulas": [{"formula": "Dy2Se3", "space_group": "Fddd", "share_of_atoms": 0.625, "formation_energy_eV_per_atom": -2.2, "structure_is_by_analogy": true}, {"formula": "Ag2Se", "space_group": "P2_12_12_1", "share_of_atoms": 0.375, "formation_energy_eV_per_atom": -0.132, "structure_is_from": "the Materials Project"}], "energy_above_that_mixture_meV_per_atom": -3}, "measured": ["Measured: density 7.12 g/cm³ (orthorhombic, AgErSe2 type, X-ray)."], "notes_on_the_results": {"notes": ["Through its 4 Se, Ag shares edges with 3 Dy, and corners with 4 Ag (Ag–Se–Ag 97 to 126°) and 6 Dy. Through its 6 Se, Dy shares edges with 3 Ag and 4 Dy, and corners with 6 Ag and 4 Dy (Dy–Se–Dy 129 to 136°).", "The formation energy is relative to fcc Ag, hcp Dy (taken without spin, though weak 5d moments would lower that metal by about 20 meV per atom in r²SCAN with 4f frozen) and trigonal Se.", "The crystal lies 10 meV per atom above another structure of this formula, one built by analogy with a form of DyAgTe₂, in space group P-42_1m. That structure has a formation energy of −1.437 eV per atom and 24.4 Å³ per atom, and is listed with 8 atoms in its primitive cell. On its own mesh of k-points, that structure's gap is 1.4 eV in r²SCAN.", "The relaxed crystal is itself among the listed phases, one from the Materials Project, and the Materials Project or the COD lists a sample in its space group.", "No moments survive from a start with parallel spins.", "The band gap is direct, at Γ."]}, "run_times": {"relaxation_and_ground_state": ["Our DFT code, r²SCAN single point, 2 runs (16 atoms): 46 s (24 k-points, spin-polarised) and 67 s (96 k-points) on 4 vCPUs (AMD EPYC).", "Our DFT code, r²SCAN relaxation (16 atoms, 24 k-points, 6 steps): 49 s on 4 vCPUs (AMD EPYC).", "Our DFT code, r²SCAN single point with band energies (16 atoms, 24 k-points, bands at 72 k-points): 29 s on 16 vCPUs (AMD EPYC).", "Our DFT code, r²SCAN single point with band energies (16 atoms, 24 k-points, bands at 5 k-points): 28 s on 4 vCPUs (AMD EPYC).", "Together these used 20 vCPU-minutes."]}}